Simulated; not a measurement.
{"formula": "CuSI", "space_group": "C2/m", "property": "one free layer's structure and bands, and the energy to peel it off the crystal", "method": {"name": "r²SCAN+rVV10", "program": "dft", "known_error": "In our tests its exfoliation energies lay within the wide scatter of measurements for three crystals and 35% under the one measurement for a fourth, and of gapless layers only graphene has been compared, whose work function it put 0.3 eV too low."}, "notes": ["The layer's values leave out spin–orbit coupling.", "The shortest contact between the crystal's layers is I–I.", "The layer was relaxed with about 14 Å of vacuum between its images, keeping its symmetry, and wasn't tested for distortions or unstable vibrations. Its cell is converged to about 0.3% by its stress, with any steps made between relaxations in fixed cells.", "The space group and the ground state are the bulk crystal's, as are the sizes of the errors in the later notes, though their warnings about the method hold for the layer too.", "The remaining notes are on the crystal's structure and ground state.", "r²SCAN binds monovalent Cu in halides too weakly against divalent Cu and the metal, by 0.3 to 0.5 eV for each Cu atom in our tests against measurement. So it makes the real CuCl, CuBr and CuI unstable, and halides with less Cu too stable."], "structure": {"free_layer": {"layer_group_in_its_standard_setting": "c2/m11", "cell": {"a": 3.68, "b": 4.812, "gamma": 112.48}, "columns": ["element", "x", "y", "height_Å"], "atoms": [["Cu", 0.7967, 0.5933, -1.526], ["Cu", 0.2033, 0.4067, 1.526], ["S", 0.394, 0.788, -0.362], ["S", 0.606, 0.212, 0.362], ["I", 0.1765, 0.3531, -3.047], ["I", 0.8235, 0.6469, 3.047]], "relaxed_in": "r²SCAN+rVV10"}, "bulk_crystal": {"cell": {"a": 8.881, "b": 3.69, "c": 9.315, "beta": 95.09}, "sites": [["Cu", "4i", 0.2186, 0, 0.1635], ["S", "4i", 0.3903, 0, 0.9605], ["I", "4i", 0.1443, 0, 0.6732]], "relaxed_in": "r²SCAN+rVV10", "starting_structure": "a calculated one from the Alexandria database"}}, "values": {"exfoliation_energy_meV_per_Å2": 15.0, "exfoliation_energy_meV_per_atom": 41, "layer_band_gap_eV": 0.0, "layer_states_at_fermi_level_per_eV_per_atom": 0.38, "layer_work_function_eV": 5.58, "layer_magnetic_order": "none", "layer_thickness_between_outermost_nuclei_Å": 6.09, "layer_strain_when_freed_percent": {"least": -0.3, "greatest": 0.1}, "layer_spacing_in_the_crystal_Å": 9.28, "shortest_contact_between_layers_Å": 3.94}, "ground_state": {"method": "r²SCAN+rVV10", "program": "dft", "energy_above_hull_meV_per_atom": 63, "magnetic_order": "none"}, "run_times": {"this_property": ["r²SCAN+rVV10 single point, 10 runs (6 atoms): from 8 s to 38 s (both of those: 1,575 k-points) on 16 vCPUs, summing to 3.1 min.", "r²SCAN+rVV10 relaxation in a fixed cell, 4 runs (6 atoms, 225 k-points, cell with vacuum): from 6 s (4 steps) to 13 s (5 steps) on 16 vCPUs, summing to 37 s.", "r²SCAN+rVV10 single point with band energies (6 atoms, 225 k-points, bands at 180 k-points, cell with vacuum): 19 s on 16 vCPUs (Intel Xeon).", "Together these used 65 vCPU-minutes."]}}